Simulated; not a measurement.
{"formula": "Pb0.75Ni0.25S", "space_group": "Fm-3m", "property": "random alloy", "of": {"alloy": "Pb1-xNixS", "x": 0.25}, "method": {"name": "r²SCAN+rVV10 on a special quasirandom cell of 64 atoms, at 0 K and without the entropy of mixing", "program": "The DFT code, and icet 4.0 for the arrangement", "known_error": "We have no test on such alloys, and in our tests on eight alloys of two metals, the mixing energy missed the measured or fitted one by 17 meV per atom on average, and by 48 in Cu–Au."}, "notes": ["The cell's spins were started in the antiferromagnetic order that was found for NiS. No other start was tried, so a lower state may exist, and a real alloy's spins may be disordered. The mixing energy is taken from each end member's own lowest state, which for PbS has no moments.", "In our tests on metals, r²SCAN made strong magnets' moments 14% too large on average, and gave moments to many that have no magnetic order, which can also shift a mixing energy.", "Without a U, r²SCAN's gap in a compound with moments on an open d shell can be several times too narrow, or missing.", "The distances are means over each shared site's 6 nearest atoms in the structure that is given, and leave out any bond that the cell has formed since.", "The formation energy is relative to fcc Pb, ferromagnetic fcc Ni and orthorhombic S₈.", "Our list of phases has no other structure of this formula, so none was compared."], "caution": "Some of these results are doubtful; see the notes after them.", "values": {"mixing_energy_meV_per_atom": 118.0, "interaction_parameter_eV_per_shared_site": 1.259, "formation_energy_eV_per_atom": -0.503, "net_spin_moment_μB_per_atom": null, "mean_sizes_of_spin_moments_in_atomic_spheres_μB": {"Ni": 1.23, "S": 0.07}, "density_g_per_cm3": 7.01, "volume_Å3_per_atom": 23.94, "volume_above_vegards_law_percent": 6.0, "mean_lengths_of_the_given_structures_bonds_Å": {"Pb–S": 2.98, "Ni–S": 2.73}}, "structure": {"cell": {"a": 5.768}, "sites": [[{"Pb": 0.75, "Ni": 0.25}, "4a", 0, 0, 0], ["S", "4b", 0.5, 0.5, 0.5]], "relaxed_in": "r²SCAN+rVV10", "starting_structure": "one between the relaxed PbS and NiS, both begun in the structure of PbS, which is a measured one from the Crystallography Open Database"}, "ground_state": {"method": "r²SCAN+rVV10", "program": "dft", "energy_above_hull_meV_per_atom": 127}, "notes_on_the_results": {"notes": ["The cell didn't keep the structure that is given, since its atoms lie 0.40 Å (rms) from their sites, so its values are those of a distorted form.", "The cell has no gap in r²SCAN+rVV10, so HSE06 wasn't run.", "By a learned potential, NiS would distort in this structure and gain 1 meV per atom. Its energy and volume leave that out, while the alloy's cell was free to distort, so the mixing energy may be too low, and the departure from Vegard's law may be the distortion's.", "Among measured and predicted phases the hull is of PbS (Fm-3m) and NiS (P6_3/mmc), and lies 9 meV per atom below the end members in this structure, from which the mixing energy is taken.", "The mixing energy takes the end members on the cell's own k-points, and would be 118.2 meV per atom with them on their usual meshes. In our tests on small cells of metals, the k-points left errors of up to 4 meV per atom in the mixing energy.", "The cell's net moment of 0.22 μB per atom doesn't count as a value, since it depends on how this one arrangement shares the atoms between the two directions of spin.", "The structure is the supercell's average, in PbS's symmetry, and the atoms lie up to 0.80 Å from its sites. A learned potential took the relaxation's first steps, and DFT finished it."]}, "run_times": {"this_property": ["r²SCAN+rVV10 single point, 22 runs: from 2 s (2 atoms, 13×13×13 k-mesh, light settings) to 2.7 min (4 atoms, 1,372 k-points, spin-polarised, light settings) on 4 vCPUs, summing to 7.1 min.", "r²SCAN+rVV10 single point (8 atoms, 864 k-points, spin-polarised, light settings): 9 s on 16 vCPUs (Intel Xeon).", "r²SCAN+rVV10 single point (64 atoms, 72 k-points, spin-polarised): 48 min on 32 vCPUs (Intel Xeon).", "r²SCAN+rVV10 relaxation, 11 runs (2 atoms): from 7 s (7×7×7 k-mesh, 5 steps) to 63 s (15×15×15 k-mesh, spin-polarised, 4 steps) on 4 vCPUs, summing to 5.9 min.", "r²SCAN+rVV10 relaxation, 8 runs (spin-polarised): from 14 s (4 atoms, 864 k-points, 7 steps) to 77 min (64 atoms, 36 k-points, 6 steps) on 16 vCPUs, summing to 84 min.", "r²SCAN+rVV10 single point with band energies, 2 runs (2 atoms, 432 k-points): 2 s (bands at 97 k-points) and 2 s (bands at 12 k-points) on 4 vCPUs (Intel Xeon).", "r²SCAN+rVV10 single point with band energies, 3 runs (4 atoms, 4,000 k-points, spin-polarised): from 13 s (bands at 396 k-points) to 33 s (bands at 1,259 k-points) on 16 vCPUs, summing to 59 s.", "r²SCAN+rVV10+SOC single point with band energies, 2 runs (2 atoms, 6×6×6 k-mesh): 8 s (bands at 7 k-points) and 18 s (with a search for the band edges over many further k-points) on 4 vCPUs (Intel Xeon).", "The learned potential PET-OMat, first guess at the structure, which DFT may not use (2 atoms): 9 s on 4 vCPUs (AMD EPYC).", "r²SCAN+rVV10 relaxation, with its SCF unconverged (8 atoms, 400 k-points, spin-polarised, 2 steps): 86 s on 16 vCPUs (AMD EPYC).", "The learned potential PET-OMat, relaxations of the shaken end members, with the choice of their supercell (64 atoms): 63 s on 4 vCPUs (AMD EPYC).", "icet and the learned potential PET-OMat, search for a special quasirandom structure, and its relaxation to start DFT from (64 atoms): 73 s on 4 vCPUs (AMD EPYC).", "r²SCAN+rVV10 relaxation, unconverged, 2 runs (64 atoms, 36 k-points, spin-polarised, 6 steps): 2.0 to 3.1 h each on 16 vCPUs.", "Together these used 132 vCPU-hours.", "Of these, the runs added for a random alloy's supercell (methods run: r²SCAN+rVV10, a learned potential) used 132 vCPU-hours.", "A calculation may also rest on runs that weren't added for it.", "Its runs, timed or not, include those on its pure end members."]}}